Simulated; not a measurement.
{"formula": "C7H5MnNO5", "space_group": "P2_1/c", "property": "orbital make-up of the electronic states", "method": {"name": "r²SCAN+rVV10, with Löwdin's projections of the states", "program": "our DFT code", "known_error": "In our tests on 61 crystals, our DFT code and VASP agreed within 0.05 eV on a centre and 1 point on a share nine times in ten, but another choice of orbitals often changes a share by 10 to 60% of itself, and typically moves a centre by 0.1 eV, or by 0.3 for an early metal's d and 0.7 for a metal's p."}, "notes": ["Our DFT code projects the states on free atoms' orbitals, made orthogonal by Löwdin's method, and our own script averages over energy, so counts and shares are approximate.", "A shell's centre is the mean energy of the middle 80% of its filled states, over all its element's atoms, and its marks are the means around their 10% and 90% points. Its count includes its share of the bonds, so a formally empty shell has one too.", "What a shell has below the lowest energy that is counted, as in the 2s bands of N, O and F, is left out, so its count can be short.", "Energies are from the valence-band top, and states are counted down to −12 eV. A shell may have gaps between its marks, so its centre is a mean and needn't be a level. Weight in a distant band can pull a mark far out, and the centre too.", "The shares of the highest filled and the lowest empty state are means over any states that are degenerate with them. Those within 0.3 eV can differ, since a flatter band nearby can outweigh that state.", "The rest of the states lies in shells that aren't named, such as most elements' outer s, or in no orbital, as between the atoms. Most metals' empty p shells aren't projected on, so their neighbours' counts and shares take in part of that weight.", "The remaining notes are on the crystal's structure and ground state.", "Without a U, the gap in r²SCAN+rVV10 of a compound with moments on an open d shell can be several times too narrow.", "r²SCAN+rVV10 can choose the wrong magnetic order, or give one to a crystal that really has none."], "values": {"filled_shells": {"N 2p": {"electrons_per_atom": 3.3, "centre_eV": -5.25, "lower_mark_eV": -8.6, "upper_mark_eV": -2.7}, "H 1s": {"electrons_per_atom": 0.5, "centre_eV": -7.4, "lower_mark_eV": -9.9, "upper_mark_eV": -4.6}, "Mn 3d": {"electrons_per_atom": 5.2, "centre_eV": -1.74, "lower_mark_eV": -4.6, "upper_mark_eV": -0.2}, "C 2p": {"electrons_per_atom": 2.3, "centre_eV": -6.27, "lower_mark_eV": -9.7, "upper_mark_eV": -2.7}, "O 2p": {"electrons_per_atom": 4.8, "centre_eV": -5.01, "lower_mark_eV": -8.8, "upper_mark_eV": -2.4}}, "shares_within_0.3_eV_of_the_valence_band_top_percent": {"Mn 3d": 62, "O 2p": 18, "N 2p": 8, "C 2p": 4, "H 1s": 1, "the rest": 6}, "shares_within_0.3_eV_of_the_conduction_band_bottom_percent": {"C 2p": 65, "N 2p": 16, "O 2p": 12, "Mn 3d": 3, "the rest": 4}, "shares_of_the_highest_filled_state_percent": {"Mn 3d": 61, "O 2p": 19, "N 2p": 9, "C 2p": 5, "H 1s": 1, "the rest": 6}, "shares_of_the_lowest_empty_state_percent": {"C 2p": 68, "O 2p": 14, "N 2p": 12, "Mn 3d": 1, "the rest": 4}}, "structure": {"cell": {"a": 6.528, "b": 14.673, "c": 9.281, "beta": 123.77}, "sites": [["N", "4e", 0.2255, 0.0897, 0.4657], ["H", "4e", 0.016, 0.654, 0.2669], ["H", "4e", 0.1706, 0.6466, 0.6052], ["H", "4e", 0.2107, 0.5107, 0.43], ["H", "4e", 0.3593, 0.6793, 0.5665], ["H", "4e", 0.4585, 0.013, 0.685], ["Mn", "4e", 0.3896, 0.2196, 0.6141], ["C", "4e", 0.0239, 0.5744, 0.793], ["C", "4e", 0.0449, 0.0883, 0.2965], ["C", "4e", 0.0616, 0.508, 0.2942], ["C", "4e", 0.1, 0.1627, 0.7934], ["C", "4e", 0.2184, 0.5734, 0.9677], ["C", "4e", 0.3094, 0.0098, 0.549], ["C", "4e", 0.3396, 0.66, 0.061], ["O", "4e", 0.1251, 0.1812, 0.9355], ["O", "4e", 0.1734, 0.2117, 0.7208], ["O", "4e", 0.3422, 0.6375, 0.6424], ["O", "4e", 0.364, 0.7205, 0.9725], ["O", "4e", 0.4106, 0.6673, 0.2163]], "relaxed_in": "r²SCAN+rVV10", "starting_structure": "a measured one from the Crystallography Open Database"}, "ground_state": {"method": "r²SCAN+rVV10", "program": "our DFT code", "energy_above_hull_meV_per_atom": 178, "magnetic_order": "antiferromagnetic"}, "run_times": {"this_property": ["Our DFT code, r²SCAN+rVV10 single point with density of states (152 atoms, 3×3×3 k-mesh, 120-point k-mesh for the density of states, spin-polarised): 15 min on 16 vCPUs (AMD EPYC)."]}}